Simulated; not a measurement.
{"formula": "Al2O3", "space_group": "R-3", "property": "effective masses", "method": {"name": "r²SCAN without spin–orbit coupling or phonons, as the bare bands' conductivity masses, averaged over each edge's carriers at 300 K", "program": "The DFT code and BoltzTraP2 26.3.1", "known_error": "In our tests against HSE06 with spin–orbit coupling, r²SCAN's mean masses were 8% off for the electrons of 12 semiconductors and 13% off for the holes of nine, which were mostly too light."}, "notes": ["A carrier's mass is the harmonic mean over directions.", "The distance to the next band is the least at one k-point, among the states within 0.1 eV of the edge.", "Coordinates of k are in the reciprocal axes of the conventional cell.", "The remaining notes are on the crystal's structure and ground state.", "The gap in r²SCAN is typically 20 to 30% too narrow, by our tests."], "values": {"electron_mass_mₑ": 0.41, "electron_masses_by_direction_mₑ": {"in the ab plane": 0.4, "along c": 0.43}, "electron_density_of_states_mass_mₑ": 0.41, "effective_density_of_conduction_states_at_300_K_per_cm3": 6.5e+18, "conduction_bottom_at": "Γ", "distance_to_the_next_conduction_band_eV": 3.0, "hole_mass_mₑ": 2.6, "hole_masses_by_direction_mₑ": {"in the ab plane": 3.0, "along c": 2.1}, "hole_density_of_states_mass_mₑ": 11, "effective_density_of_valence_states_at_300_K_per_cm3": 9.6e+20, "valence_top_at": "near k = (0.02, 0.16, 0)", "distance_to_the_next_valence_band_eV": 0.0}, "structure": {"cell": {"a": 4.802, "c": 13.406}, "sites": [["Al", "3a", 0, 0, 0], ["Al", "3b", 0, 0, 0.5], ["Al", "6c", 0, 0, 0.1932], ["O", "18f", 0.0119, 0.3124, 0.0918]], "relaxed_in": "r²SCAN", "starting_structure": "a calculated one from the Alexandria database"}, "ground_state": {"method": "r²SCAN", "program": "dft", "energy_above_hull_meV_per_atom": 79, "magnetic_order": "none"}, "notes_on_the_results": {"notes": ["The remaining notes are on the crystal's structure and ground state.", "The crystal lies 79 meV per atom above another structure of this formula, a measured one (COD 2300448) in space group R-3c."]}, "run_times": {"this_property": ["r²SCAN single point with band energies, 2 runs (10 atoms, 100 k-points): 5 s (bands at 1 k-point) and 10 s (bands at 114 k-points) on 4 vCPUs (Intel Xeon).", "r²SCAN single point with band energies, 4 runs (10 atoms, 100 k-points): from 6 s (bands at 320 k-points) to 9 s (bands at 261 k-points) on 16 vCPUs (Intel Xeon), summing to 31 s.", "BoltzTraP2, band interpolation and Boltzmann transport (10 atoms, 4 bands, 642 irreducible k-points): 12 s on 4 vCPUs (AMD EPYC).", "Together these used 10 vCPU-minutes."]}}